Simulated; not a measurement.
{"formula": "Au8SnSb2", "space_group": "P-1", "property": "Bader charges", "method": {"name": "r²SCAN, with Bader's analysis of the density", "program": "our DFT code", "known_error": "In our tests on over 100 crystals, our DFT code's and VASP's mean charges of an element differed by 0.01 e in the median, and by about 0.3 e at most, in perchlorates, where our DFT code's match a calculation with all the electrons."}, "notes": ["Sites are numbered by element in the order of the structure's list, and are given only where an element's atoms differ by 0.05 e or more.", "A Bader charge is not an oxidation state: in a salt it's usually smaller, and in an alloy it also counts how the atoms share the space.", "Our own script averages the atoms' charges, and gives any maximum of the density on a bond between two like atoms of a non-metal or metalloid to those atoms.", "Electrons between the atoms, as in an electride, count as an atom's unless the density has a maximum there.", "The values leave out spin–orbit coupling."], "structure": {"cell": {"a": 3.985, "b": 6.684, "c": 9.178, "alpha": 108.6, "beta": 96.99, "gamma": 88.36}, "sites": [["Au", "2i", 0.1803, 0.076, 0.7336], ["Au", "2i", 0.2794, 0.6398, 0.0839], ["Au", "2i", 0.3648, 0.1792, 0.4461], ["Au", "2i", 0.4522, 0.7212, 0.8166], ["Sn", "1a", 0, 0, 0], ["Sb", "2i", 0.1121, 0.5955, 0.3567]], "relaxed_in": "r²SCAN", "starting_structure": "a calculated one from the Alexandria database"}, "values": {"mean_charges_e": {"Au": -0.27, "Sn": 0.91, "Sb": 0.63}, "charges_of_unlike_sites_e": {"Au1": -0.24, "Au2": -0.21, "Au3": -0.27, "Au4": -0.37}, "mean_basin_volumes_Å3": {"Au": 21.1, "Sn": 18.2, "Sb": 21.3}}, "ground_state": {"method": "r²SCAN", "program": "our DFT code", "energy_above_hull_meV_per_atom": 76, "magnetic_order": "none"}, "run_times": {"this_property": ["Our DFT code, r²SCAN single point with Bader charges (11 atoms, 420 k-points): 17 s on 16 vCPUs (AMD EPYC)."]}}